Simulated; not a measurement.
{"formula": "CaYAl", "space_group": "P6_3/mmc", "property": "optical response and colour of a metal", "method": {"name": "r²SCAN", "program": "dft", "known_error": "In our tests on 21 metals, its reflectance near 633 nm missed the measured one by 4 percentage points in the median, but by 19 to 28 in copper, TiN and AuAl₂, and in an earlier test by 38 in VN."}, "notes": ["The spectrum is that of independent particles, without local fields or spin–orbit coupling. The free electrons' damping isn't calculated, but taken as 0.1 eV. The transitions between bands are smeared by 0.1 eV, and their lifetimes, which would smooth peaks and dips, are left out.", "A reflectance is a flat surface's at normal incidence, and the colour is that of its mirror reflection in daylight. They and ε are means over polarisations. The film is free-standing and has that mean ε, and the sunlight is AM1.5G. The sphere is far smaller than the wavelength, and a value for a range is a mean over photon energy. The dip is the lowest clear local minimum from 390 to 750 nm, and its place is only rough.", "The lowest plasmon is taken as the first energy at which ε₁ rises through zero with an ε₂ under 2, or under 5 if that zero is sharp. The strongest peak of energy loss can lie far higher."], "structure": {"cell": {"a": 5.308, "c": 6.759}, "sites": [["Ca", "2a", 0, 0, 0], ["Y", "2c", "1/3", "2/3", 0.25], ["Al", "2d", "1/3", "2/3", 0.75]], "relaxed_in": "r²SCAN", "starting_structure": "a calculated one from the Alexandria database"}, "values": {"unscreened_plasma_energy_of_free_electrons_eV": 1.66, "least_unscreened_plasma_energy_over_polarisations_eV": 1.48, "polarisation_of_plasmon_and_onset": "along c", "lowest_plasmon_eV": 5.65, "interband_onset_eV": null, "reflectance_percent": {"450 nm": 44, "550 nm": 53, "633 nm": 59, "650 nm": 59}, "permittivity_at_633_nm": {"ε1": -6.9, "ε2": 18}, "dip_in_reflectance": {"wavelength_nm": 420, "reflectance_percent": 42}, "interband_ε2": {"0.5 eV": 25, "0.75 eV": 28, "1 eV": 34, "1.25 eV": 45, "1.5 eV": 26, "2 eV": 16, "3 eV": 11, "5 eV": 5.1}, "plasmonic_quality_−ε1/ε2_at_633_nm": 0.39, "colour_CIELAB": {"L*": 78, "a*": 2, "b*": 10, "C*": 11}, "sunlight_absorbed_by_an_opaque_piece_percent": 44, "daylight_through_a_10_nm_film_percent": 35, "width_of_hyperbolic_range_eV": 0.0, "absorption_of_a_small_sphere_in_water_um2_per_um3": {"400 to 700 nm": 22, "700 to 1350 nm": 4.8}, "mean_interband_ε2_from_800_to_2500_nm": 33}, "ground_state": {"method": "r²SCAN", "program": "dft", "energy_above_hull_meV_per_atom": 36, "magnetic_order": "none"}, "notes_on_the_results": {"notes": ["The free electrons' plasma energy is 1.66 eV (1.5 across c and 2.0 along c). The plasmon is given for light polarised along c, where the crystal conducts best. That polarisation's ε₁ first rises through zero at 0.35 eV, but with an ε₂ of 58 that is too damped to count as a plasmon. The lowest zero that is sharp, or has little loss, is the plasmon at 5.65 eV. By axis, the lowest plasmons are: none under 8 eV (a zero at 0.22 eV is too damped) across c and 5.65 eV (a zero at 0.35 eV is too damped) along c.", "Up to 8 eV, the mean ε₂ of the transitions between bands has local peaks of 45 at 1.2 eV and 7.0 at 6.2 eV. For light polarised along c, the ε₂ of the transitions between bands is already over 1 at 0.3 eV, the lowest energy that is looked at, so no onset is given. A clear window, in which it stays under 1 just above the plasmon, is looked for only where the plasmon lies under 5 eV.", "At 633 nm, by axis, ε is −9.2 + 20i across c and −2.2 + 12i along c. Depending on the polarisation, it reflects 64% across c and 50% along c, a contrast of 14 points.", "Between 0.5 and 5 eV, a small sphere of it in water absorbs with its most prominent peak at 4.40 eV, where its cross-section for each volume is 91 μm² per μm³ and ε is −2.7 + 4.3i for the polarisation that absorbs most. The sphere's plasmon needs ε₁ near −3.5 and a small ε₂.", "From 1.30 eV to 1.66 eV, ε₁ is negative for one polarisation and positive for another, and that is the widest of several such stretches. But to count as hyperbolic it has to be larger in size than ε₂ in both, and no such range is 0.05 eV wide. Within that stretch it comes nearest at 1.36 eV, where ε is −8.7 + 46i across c and 2.6 + 21i along c."]}, "run_times": {"this_property": ["r²SCAN single point with independent-particle optics (6 atoms, 448 k-points, 91 bands, k·p interpolation between the k-points): 27 s on 4 vCPUs (AMD EPYC)."]}}